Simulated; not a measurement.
{"material": "amorphous Ge₃₂S₃₇Se₃₁", "family": "selector and phase-change alloys", "design": {"base": "Ge", "second": "Se", "second_percent": 31, "third": "S", "third_percent": 37, "fourth": null, "fourth_percent": 0}, "nominal_atomic_percent": {"Ge": 32.0, "S": 37.0, "Se": 31.0}, "method": "One cell of this glass, which learned potentials quenched from the melt and DFT then relaxed. One cell's values scatter about the glass's. The melts were cooled under a load, which was chosen to bring six trial glasses near their measured densities. So fast a quench leaves more disorder than a real glass has, and the composition may really crystallise or unmix. VASP then calculated the cells in r²SCAN+rVV10 at one k-point, without spin. A cell counts as relaxed if no force is over 0.15 eV/Å. A learned potential proposes how the ions follow a strain or a field, and directions in which it slides are pinned. That can leave one cell's modulus a fifth too high. The moduli are Voigt's averages, an upper bound. Neighbours are counted within 0.4 Å of the sum of their covalent radii but not across four-membered rings, and their means are over the atoms. The mean bond length averages each kind of bond's median. The formation energy is from the elements' crystals and molecules, whose runs had their own cutoff and k-meshes, with no correction. The electrons' responses are plain r²SCAN's. The spectrum is of independent electrons on a finer mesh, with the empty bands raised by HSE06's shift. Tauc's line is fitted where α is 100,000 to 400,000 per cm. The index is at 1550 nm, from that spectrum alone. The index leaves out the defects' absorption, below the Tauc gap or under 0.25 eV in r²SCAN. A nearly gapless cell's index can be a fifth from the others'.", "check_against_measurements": {"summary": "Against measurements on chalcogenide films and glasses, this method's mean error, and its root-mean-square error in a change, were: density 3% low and 4% (32 cases, and 1 with no value); Young's modulus 14% low and 20% (32 cases); index 7% high and 11% (18 cases); dielectric constant κ 4% high and 24% (8 cases, and 2 with no value); Tauc gap 22% low and 29% (27 cases). Over amorphous materials of all sorts, they were 1% high and 2% for 50 bond lengths, and 1% high and 13% for 53 coordination numbers. Between like materials the Tauc gap did no better than predicting no change. There were too few cases to judge dielectric constant κ. No formation energy or thermal conductivity was compared.", "properties": {"density": {"bar": "met", "least_change_taken_as_resolved": "10%"}, "Young's modulus": {"bar": "missed, with an error in a change of 20%, against a bar of 13% and 44% for predicting no change", "least_change_taken_as_resolved": "22%"}, "refractive index": {"bar": "missed, with an error in a change of 11%, against a bar of 3.5% and 22% for predicting no change", "least_change_taken_as_resolved": "13%"}, "mean bond length": {"bar": "missed, with an error in a change of 2.7% among films, against a bar of 2% and 22% for predicting no change", "least_change_taken_as_resolved": "4%"}, "mean coordination number": {"bar": "missed, with an error in a change of 13% (15% among films), against a bar of 10% and 69% for predicting no change", "least_change_taken_as_resolved": "17%"}}, "failed": {"Tauc gap, between like materials": "an error in a change of 29%, against a bar of 9% and 24% for predicting no change"}}, "atoms_in_the_cell": {"Ge": 32, "S": 37, "Se": 31}, "density_g_per_cm3": 3.286, "youngs_modulus_gpa": 13.485, "mean_coordination": 2.64, "mean_bond_length_angstrom": 2.295, "formation_energy_ev_per_atom": -0.237, "static_dielectric_constant": 6.916, "refractive_index": 2.226, "tauc_gap_ev": 1.954, "bulk_modulus_gpa": 8.913, "shear_modulus_gpa": 5.403, "electronic_dielectric_constant": 4.944, "hse06_gap_between_levels_at_gamma_ev": 1.17, "failures": [], "structure_from_the_learned_potential": {"cubic_cell_side_angstrom": 14.257, "positions_angstrom": {"Ge": [[4.101, 13.02, 10.161], [4.024, 11.559, 7.682], [6.795, 13.21, 6.318], [12.68, 1.488, 3.279], [0.183, 8.163, 5.824], [6.207, 4.624, 10.522], [0.018, 3.441, 8.199], [9.538, 4.787, 9.659], [13.291, 0.89, 6.134], [12.651, 9.556, 8.789], [3.582, 4.754, 8.328], [11.408, 9.913, 1.125], [3.25, 8.066, 7.22], [5.112, 3.992, 2.811], [7.967, 5.499, 13.242], [5.39, 13.615, 13.209], [2.659, 8.073, 13.254], [14.08, 3.052, 11.9], [3.9, 10.646, 12.63], [13.429, 7.341, 2.366], [5.306, 1.747, 4.6], [11.722, 12.254, 7.639], [13.943, 10.552, 3.319], [7.019, 6.945, 1.504], [8.7, 6.308, 6.627], [7.496, 9.074, 4.47], [12.07, 1.355, 13.935], [1.178, 5.615, 14.194], [10.724, 11.992, 13.4], [6.462, 6.543, 7.672], [4.698, 0.957, 1.413], [11.142, 3.587, 6.83]], "S": [[10.196, 11.691, 11.239], [2.175, 7.178, 5.471], [2.85, 6.74, 8.976], [5.404, 11.33, 9.417], [11.273, 1.658, 5.38], [5.942, 11.457, 12.956], [11.912, 2.972, 12.41], [9.115, 7.548, 4.829], [3.869, 8.724, 11.508], [10.92, 3.093, 9.014], [0.254, 5.447, 1.975], [2.408, 10.034, 7.858], [5.22, 4.907, 6.844], [6.763, 7.37, 13.57], [3.762, 3.36, 4.478], [3.334, 6.204, 14.224], [7.383, 9.019, 2.206], [6.899, 2.77, 3.38], [14.008, 7.93, 8.023], [9.442, 10.706, 0.448], [13.615, 1.276, 8.279], [7.692, 3.65, 9.172], [0.599, 8.998, 2.031], [2.935, 9.921, 0.232], [9.991, 9.668, 11.081], [0.415, 10.326, 5.395], [1.225, 3.479, 13.563], [4.468, 0.053, 3.442], [11.735, 10.499, 3.252], [6.595, 3.9, 12.584], [4.201, 3.74, 10.205], [5.111, 11.784, 5.77], [3.074, 13.503, 8.251], [4.196, 3.108, 0.996], [13.128, 4.55, 6.621], [12.702, 11.104, 13.975], [0.348, 0.92, 11.493]], "Se": [[10.198, 6.708, 8.392], [0.437, 1.835, 4.467], [10.911, 10.056, 7.27], [14.122, 0.202, 13.562], [2.172, 3.18, 7.28], [8.599, 5.178, 1.253], [13.43, 11.759, 9.232], [11.96, 8.665, 10.901], [11.9, 2.879, 1.576], [0.404, 7.394, 12.837], [8.026, 12.631, 8.324], [0.037, 4.685, 10.205], [7.971, 13.005, 4.255], [9.228, 4.206, 5.635], [5.576, 8.561, 6.759], [11.52, 7.557, 0.964], [12.692, 7.125, 4.612], [10.0, 13.886, 8.069], [5.413, 0.456, 11.108], [2.427, 12.154, 11.572], [8.936, 10.99, 4.856], [6.818, 0.46, 0.456], [10.132, 14.247, 13.94], [13.034, 12.89, 5.743], [12.73, 13.629, 2.121], [3.302, 13.92, 0.04], [5.275, 6.325, 2.987], [9.898, 5.699, 11.856], [0.544, 12.691, 2.678], [6.47, 6.929, 10.024], [6.076, 1.185, 6.74]]}}, "structure_relaxed_by_dft": {"cubic_cell_side_angstrom": 14.441, "positions_angstrom": {"Ge": [[4.215, 13.233, 10.289], [3.792, 11.702, 7.866], [6.523, 13.013, 6.072], [13.794, 0.576, 3.298], [0.159, 8.251, 5.887], [6.005, 4.596, 10.746], [14.252, 3.573, 8.419], [9.362, 4.729, 9.976], [13.297, 1.189, 6.322], [12.582, 9.856, 8.366], [3.373, 4.963, 8.605], [11.884, 10.112, 0.941], [3.126, 8.269, 7.578], [5.347, 4.078, 3.025], [7.829, 5.343, 13.492], [5.565, 13.913, 13.311], [2.625, 8.323, 13.522], [14.292, 3.179, 12.174], [3.888, 10.932, 12.881], [13.686, 7.36, 2.416], [5.444, 1.681, 4.648], [11.402, 12.371, 6.939], [0.051, 10.586, 3.317], [7.32, 6.921, 1.62], [8.604, 6.426, 6.95], [7.575, 9.231, 4.486], [12.522, 1.185, 14.256], [1.202, 5.753, 14.363], [11.149, 12.204, 13.485], [6.335, 6.667, 7.984], [4.901, 1.132, 1.362], [10.992, 3.577, 7.275]], "S": [[10.673, 12.413, 11.304], [2.206, 7.373, 5.72], [2.654, 6.943, 9.319], [5.29, 11.41, 9.512], [11.188, 1.752, 5.968], [5.957, 11.695, 13.223], [12.222, 3.028, 13.032], [9.192, 7.641, 5.229], [3.904, 8.974, 11.811], [10.804, 3.079, 9.445], [0.064, 5.375, 1.818], [2.164, 10.208, 8.18], [5.047, 5.051, 7.15], [6.793, 7.282, 13.887], [3.97, 3.361, 4.655], [3.277, 6.53, 0.246], [8.207, 8.806, 2.24], [7.078, 2.723, 3.496], [13.95, 8.11, 8.029], [9.88, 10.773, 0.203], [13.761, 1.356, 8.496], [7.498, 3.646, 9.381], [0.903, 8.825, 2.257], [2.744, 10.257, 0.228], [10.205, 10.485, 10.815], [0.287, 10.436, 5.516], [1.489, 3.661, 13.605], [4.593, 0.087, 3.329], [12.34, 11.03, 2.95], [6.352, 3.836, 12.801], [3.956, 3.777, 10.398], [4.637, 11.766, 5.821], [3.038, 13.732, 8.462], [4.402, 3.309, 1.155], [12.937, 4.659, 6.972], [13.129, 11.203, 13.856], [0.305, 1.124, 11.439]], "Se": [[9.986, 6.738, 8.845], [0.517, 1.967, 4.843], [10.852, 10.093, 6.735], [14.436, 0.036, 13.35], [1.891, 3.674, 7.298], [8.619, 4.933, 1.239], [13.217, 12.181, 8.492], [12.04, 9.287, 10.619], [12.68, 2.17, 1.986], [0.443, 7.513, 12.96], [7.884, 12.359, 7.944], [14.256, 4.796, 10.453], [7.495, 12.788, 3.911], [9.09, 4.255, 6.083], [5.419, 8.68, 7.11], [11.854, 7.762, 0.968], [12.877, 7.212, 4.63], [9.604, 13.865, 7.392], [5.705, 0.407, 11.124], [2.522, 12.508, 11.783], [9.178, 11.222, 4.348], [7.008, 0.578, 0.382], [10.638, 14.254, 0.117], [13.163, 13.451, 5.301], [0.772, 13.866, 1.798], [3.473, 0.005, 14.289], [5.597, 6.401, 3.216], [9.818, 5.376, 12.212], [1.703, 12.306, 3.242], [6.289, 6.905, 10.379], [6.072, 0.839, 6.728]]}}, "run_times": ["melt and quench on a learned NEP in LAMMPS, and an anneal on PET-MAD-S 1.6, 6 runs (100 atoms): 721 to 1,568 s each on 4 vCPUs (AMD EPYC, Intel Xeon).", "r²SCAN+rVV10 relaxation in VASP, 6 runs (100 atoms): 232 to 3,682 s each on 16 vCPUs (AMD EPYC, Intel Xeon).", "r²SCAN response to a field in VASP, 4 runs (100 atoms): 1,470 to 2,610 s each on 16 vCPUs (AMD EPYC).", "r²SCAN+rVV10 force constants in VASP, 4 runs (100 atoms): 786 to 1,224 s each on 16 vCPUs (AMD EPYC).", "r²SCAN+rVV10 elastic constants in VASP, 6 runs (100 atoms): 800 to 1,277 s each on 16 vCPUs (AMD EPYC, Intel Xeon).", "HSE06 levels in VASP, 4 runs (100 atoms): 157 to 218 s each on 16 vCPUs (AMD EPYC, Intel Xeon).", "r²SCAN optical spectrum in VASP, 4 runs (100 atoms): 610 to 908 s each on 16 vCPUs (AMD EPYC, Intel Xeon)."]}